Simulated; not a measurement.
{"formula": "CsTmS2", "space_group": "R-3m", "property": "point defect", "of": {"defect": "interstitial S"}, "method": {"name": "r²SCAN+rVV10 supercell at one k-point, searched from several starting structures in PBEsol, corrected for its size, and set against HSE06's band edges", "program": "VASP 6.6.1, with our DFT code for the band edges and the permittivity, and pydefect 0.10.1 for the correction"}, "notes": ["Charges from +2 to −2 were calculated, in a supercell of 48 atoms whose images lie 11.5 Å apart. There, at one mean-value k-point, away from Γ, VASP relaxed 16 defect structures with PBEsol, and then, with r²SCAN+rVV10, the best at each charge that the defect held. A relaxation stops, often at its first step in the second functional, once it is predicted to gain under 4 meV more in the first or 8 meV in the second, and that gain is counted. One that runs out of steps may have up to 50 meV left. The size correction (after Kumagai and Oba) uses a static permittivity of 8.8 to 12.7 by axis.", "The remaining notes are on the crystal's structure and ground state.", "Tm is calculated as trivalent, with its 4f electrons held in the core, so their moment and levels are left out. Its PAW file is pslibrary's, regenerated with an added f projector that was set by agreement with VASP.", "Tm's empty 4f level may really lie below the conduction band, and narrow the gap.", "The gap in r²SCAN+rVV10 is usually too narrow, unless a real 4f level lies inside it."], "caution": "Some of these results are doubtful; see the notes after them.", "values": {"host_band_gap_eV": 3.0, "stable_charges": [2, 0, -2], "further_charges_may_be_stable": true, "transition_levels": [{"charges": "+2/0", "above_valence_band_eV": 0.44, "below_conduction_band_eV": 2.57}, {"charges": "0/-2", "above_valence_band_eV": 2.9, "below_conduction_band_eV": 0.1}], "formation_energy_with_fermi_level_at_valence_band_top_eV": {"+2": 0.67, "+1": 1.11, "0": 1.54, "-2": 7.35}, "formation_energy_with_fermi_level_in_mid_gap_eV": 1.54, "growth_for_these_energies": {"favours_the_defect": "most", "chemical_potentials_from_elements_at_0_K_eV": {"S": -0.11}, "in_equilibrium_with": ["solid CsTm₃S₅ (structure by analogy)", "solid Cs₂S₅ from the Materials Project"]}, "opposite_growth": {"chemical_potentials_from_elements_at_0_K_eV": {"S": -4.17}, "in_equilibrium_with": ["elemental Cs", "solid TmS from the Materials Project"], "adds_to_formation_energy_eV": 4.06}, "capture_of_a_carrier": {"charge_before": 2, "captures": "electron", "zero_phonon_line_eV": 2.56, "relaxation_energy_eV": 1.26, "mean_phonon_energy_meV": null, "huang_rhys_factor": null, "classical_barrier_to_nonradiative_capture_eV": null, "emission_peak_if_radiative_eV": 1.31, "emission_width_at_300_K_eV": 0.63}}, "structure": {"cell": {"a": 3.995, "c": 23.999}, "sites": [["Cs", "3a", 0, 0, 0], ["Tm", "3b", 0, 0, 0.5], ["S", "6c", 0, 0, 0.2269]], "relaxed_in": "r²SCAN+rVV10", "starting_structure": "a calculated one from the Materials Project"}, "ground_state": {"method": "r²SCAN+rVV10", "program": "our DFT code", "energy_above_hull_meV_per_atom": 0, "magnetic_order_without_4f_moments": "none"}, "notes_on_the_results": {"notes": ["Aligned by the mean electrostatic potential, HSE06's valence-band top lies 0.37 eV below r²SCAN+rVV10's, and its conduction-band bottom 0.23 eV above r²SCAN+rVV10's, whose gap is 2.40 eV with the supercell's settings. The 4f electrons of Tm are held in the core, so any band edge, level or trapping that they would bring is left out. Unless it is said below, a deep level stays put while those edges move, so its depth changes by that edge's shift.", "The level (+2/0) takes more than one electron at once, but there the charge +1 lies 0.00 eV higher, so near that a negative U isn't shown. The level (0/−2) takes more than one electron at once (negative U), and there the charge −1 lies 0.27 eV higher with its hole self-trapped (and its self-interaction taken out).", "At a charge of −2, it has 1 Tm at 2.57 Å, 3 Cs at 2.90 Å and 3 S at 3.09 Å. At a charge of 0, it has 1 S at 2.08 Å, and one S atom has moved 1.1 Å away from it. At a charge of +2, it has 2 S at 2.11 Å and 1 Tm at 2.55 Å.", "From its element at 0 K, whatever else that would form, it costs 0.11 eV less.", "At a charge of +2 the defect can capture an electron from the conduction-band bottom, which frees 2.56 eV. The atoms then rearrange, by 42.3 amu^½ Å in mass-weighted distance, and give 1.26 eV to phonons, so the emission peaks at 1.31 eV. Of that relaxation, 0.22 eV is the correction for the cell's size, mostly for the ions' polarisation beyond it. The motion and its forces are only those within the cell. An atom moves by 1.5 Å or more, so that distance is too long if a like site lies nearer. By the forces that set off that motion, the phonons' mean energy is 28 meV, and so the Huang–Rhys factor is 46. That makes the band 0.44 eV wide at half its height in the cold, and 0.63 eV at 300 K. The two states' parabolas cross 0.34 eV up, which is the classical barrier to capture without light. Any error in HSE06's gap passes into these energies. This capture is at the level (+2/+1), 0.44 eV above the valence-band top and 2.56 eV below the conduction-band bottom. That isn't among the levels above, since the state at a charge of +1 misses being stable by 0.00 eV where it comes nearest. In that state, with one unpaired electron and 57% of the atoms' spin on two S, it has 1 S at 2.03 Å, and one S atom has moved 1.1 Å away from it. One pair of parabolas doesn't describe so long a move, so the phonons' energy, the Huang–Rhys factor and the barrier can't be trusted. In our tests in GaN, this method's emission peaks were 0.15 to 0.9 eV too low.", "That near the conduction-band bottom, and at so high a charge, (0/−2) may not lie in the gap at all, given the error of the correction for the cell's size.", "With the Fermi level at the valence-band top, the formation energy is 4.71 eV at a charge of −1. By these runs that charge is never stable.", "The level (0/−2) lies inside r²SCAN's own conduction band, and would leave the gap if it moved with that edge to HSE06's. Each charge's spin was chosen at a k-point that splits degenerate levels, and in PBEsol unless another came close there, so a higher one may be the true one. Only its likeliest places were calculated, so a lower one may have been missed. Only the nearest neighbours are listed, so longer bonds may be left out. HSE06 often makes so wide a gap too narrow, by a few tenths of an eV or, in the widest, by over 2 eV, so levels may lie further from one edge or both than is given, and one just inside the true gap may be missed. The edges' error also passes into the formation energies of charged states, and of those with a shallow or localised carrier.", "Another form of this crystal is 2 meV per atom lower, so this one may be unstable to a distortion that this supercell can't hold."], "on_the_method": {"known_error": "This sort of defect wasn't checked systematically, but donors' levels deeper than 0.1 eV were 0.4 eV from measured ones on average, and anion vacancies' 0.6 eV; formation energies were 0.5 eV off for Schottky and Frenkel pairs, nearly all in halides, and a like calculation of neutral oxygen vacancies was 0.8 eV off."}}, "run_times": {"this_property": ["Our DFT code, r²SCAN single point, 2 runs (4 atoms): 5 s (100 k-points) and 6 s (392 k-points) on 4 vCPUs (AMD EPYC).", "Our DFT code, r²SCAN single point with band energies, 3 runs (4 atoms): from 6 s (100 k-points, bands at 13 k-points) to 7 s (100 k-points, bands at 60 k-points) on 4 vCPUs (AMD EPYC), summing to 19 s.", "Our DFT code, HSE06 single point with band energies (4 atoms, 100 k-points, bands at 1 k-point): 16 s on 16 vCPUs (AMD EPYC).", "Our DFT code, r²SCAN DFPT Γ-point phonons, permittivity and Born charges with their ground state (4 atoms, 100 k-points, 240-point k-mesh for the field's response in a reduced basis, 1,600-point k-mesh for the sum of the electric susceptibility): 3.3 min on 4 vCPUs (AMD EPYC).", "pydefect, finite-size charge corrections, 24 runs: 1 to 3 s each on 4 vCPUs, summing to 52 s.", "Its runs, timed or not, include those on the perfect crystal, and any on an element, but not those behind its hull of competing phases."]}}